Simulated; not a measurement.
{"material": "amorphous Ge₂₂As₁₄Se₅₃Te₁₁", "family": "selector and phase-change alloys", "design": {"base": "Se", "second": "Ge", "second_percent": 22, "third": "As", "third_percent": 14, "fourth": "Te", "fourth_percent": 11}, "nominal_atomic_percent": {"As": 14.0, "Ge": 22.0, "Se": 53.0, "Te": 11.0}, "method": "One cell of this glass, which learned potentials quenched from the melt and DFT then relaxed. One cell's values scatter about the glass's. The melts were cooled under a load, which was chosen to bring six trial glasses near their measured densities. So fast a quench leaves more disorder than a real glass has, and the composition may really crystallise or unmix. VASP then calculated the cells in r²SCAN+rVV10 at one k-point, without spin. A cell counts as relaxed if no force is over 0.15 eV/Å. A learned potential proposes how the ions follow a strain or a field, and directions in which it slides are pinned. That can leave one cell's modulus a fifth too high. The moduli are Voigt's averages, an upper bound. Neighbours are counted within 0.4 Å of the sum of their covalent radii but not across four-membered rings, and their means are over the atoms. The mean bond length averages each kind of bond's median. The formation energy is from the elements' crystals and molecules, whose runs had their own cutoff and k-meshes, with no correction. The electrons' responses are plain r²SCAN's. The spectrum is of independent electrons on a finer mesh, with the empty bands raised by HSE06's shift. Tauc's line is fitted where α is 100,000 to 400,000 per cm. The index is at 1550 nm, from that spectrum alone. The index leaves out the defects' absorption, below the Tauc gap or under 0.25 eV in r²SCAN. A nearly gapless cell's index can be a fifth from the others'.", "check_against_measurements": {"summary": "Against measurements on chalcogenide films and glasses, this method's mean error, and its root-mean-square error in a change, were: density 3% low and 4% (32 cases, and 1 with no value); Young's modulus 14% low and 20% (32 cases); index 7% high and 11% (18 cases); dielectric constant κ 4% high and 24% (8 cases, and 2 with no value); Tauc gap 22% low and 29% (27 cases). Over amorphous materials of all sorts, they were 1% high and 2% for 50 bond lengths, and 1% high and 13% for 53 coordination numbers. Between like materials the Tauc gap did no better than predicting no change. There were too few cases to judge dielectric constant κ. No formation energy or thermal conductivity was compared.", "properties": {"density": {"bar": "met", "least_change_taken_as_resolved": "10%"}, "Young's modulus": {"bar": "missed, with an error in a change of 20%, against a bar of 13% and 44% for predicting no change", "least_change_taken_as_resolved": "22%"}, "refractive index": {"bar": "missed, with an error in a change of 11%, against a bar of 3.5% and 22% for predicting no change", "least_change_taken_as_resolved": "13%"}, "mean bond length": {"bar": "missed, with an error in a change of 2.7% among films, against a bar of 2% and 22% for predicting no change", "least_change_taken_as_resolved": "4%"}, "mean coordination number": {"bar": "missed, with an error in a change of 13% (15% among films), against a bar of 10% and 69% for predicting no change", "least_change_taken_as_resolved": "17%"}}, "failed": {"Tauc gap, between like materials": "an error in a change of 29%, against a bar of 9% and 24% for predicting no change"}}, "atoms_in_the_cell": {"As": 14, "Ge": 22, "Se": 53, "Te": 11}, "density_g_per_cm3": 4.487, "youngs_modulus_gpa": 19.682, "mean_coordination": 2.58, "mean_bond_length_angstrom": 2.434, "formation_energy_ev_per_atom": -0.117, "bulk_modulus_gpa": 13.537, "shear_modulus_gpa": 7.825, "failures": [], "structure_from_the_learned_potential": {"cubic_cell_side_angstrom": 14.511, "positions_angstrom": {"As": [[13.098, 1.933, 9.899], [7.511, 2.793, 6.991], [7.817, 7.429, 13.497], [9.585, 3.589, 9.385], [2.673, 8.938, 13.778], [14.229, 10.569, 5.096], [6.092, 12.941, 10.172], [2.204, 3.295, 9.397], [11.528, 0.163, 10.589], [10.224, 10.884, 6.984], [11.928, 11.829, 12.481], [8.349, 8.915, 1.001], [12.641, 2.201, 4.497], [9.524, 11.194, 0.924]], "Ge": [[3.604, 5.542, 3.749], [3.237, 13.033, 4.339], [12.443, 4.283, 1.731], [6.09, 11.157, 2.615], [14.164, 9.401, 12.962], [2.704, 6.062, 11.345], [6.535, 12.314, 5.906], [9.167, 4.174, 12.675], [12.82, 7.639, 3.52], [3.985, 13.814, 12.365], [6.814, 9.77, 8.605], [12.756, 13.069, 9.078], [7.057, 4.892, 3.89], [7.866, 6.462, 10.069], [10.901, 2.012, 0.39], [1.397, 7.27, 5.027], [12.152, 9.532, 6.198], [4.92, 2.868, 1.78], [2.652, 0.114, 0.99], [2.832, 3.005, 13.38], [0.281, 14.368, 6.805], [12.612, 9.659, 9.622]], "Se": [[0.368, 0.247, 9.197], [6.005, 9.421, 1.008], [9.611, 11.901, 13.142], [8.717, 9.032, 7.323], [5.186, 11.211, 7.522], [10.763, 11.229, 9.306], [10.875, 8.646, 4.401], [12.788, 14.123, 12.53], [8.98, 6.197, 4.125], [2.579, 12.809, 13.998], [13.75, 6.28, 5.22], [12.033, 14.479, 0.992], [14.147, 3.213, 2.953], [6.338, 13.543, 12.529], [7.198, 2.993, 2.449], [1.655, 10.113, 11.887], [4.516, 4.309, 14.462], [7.181, 10.846, 10.674], [4.081, 4.67, 10.016], [12.592, 7.993, 7.969], [6.114, 4.416, 6.014], [0.633, 7.726, 14.287], [2.059, 7.032, 2.751], [0.276, 1.951, 5.771], [3.722, 11.067, 3.09], [1.287, 1.892, 0.25], [12.622, 13.348, 6.671], [3.058, 5.926, 6.031], [4.954, 0.607, 1.086], [1.254, 4.543, 12.482], [11.031, 4.312, 11.189], [2.108, 12.819, 6.498], [3.674, 1.577, 11.681], [1.637, 14.264, 3.096], [12.319, 6.634, 1.45], [3.342, 3.19, 3.489], [9.338, 5.715, 8.299], [10.453, 3.176, 2.444], [3.689, 12.626, 10.347], [9.257, 5.735, 14.453], [12.428, 8.448, 11.643], [5.602, 6.456, 2.915], [5.34, 14.063, 4.757], [4.13, 7.353, 12.712], [9.017, 1.887, 13.445], [12.513, 3.532, 13.994], [13.14, 11.027, 14.377], [14.339, 11.299, 9.531], [7.321, 10.505, 4.545], [8.98, 8.059, 11.475], [14.167, 9.515, 2.95], [1.512, 9.358, 6.13], [7.167, 4.567, 11.411]], "Te": [[5.707, 7.451, 8.916], [8.405, 13.755, 7.1], [1.318, 7.405, 9.636], [11.482, 2.451, 7.859], [7.622, 12.935, 1.466], [11.869, 14.29, 3.534], [5.595, 1.448, 8.322], [0.393, 5.059, 8.488], [10.476, 4.616, 5.455], [8.393, 1.102, 5.101], [3.317, 2.385, 7.154]]}}, "structure_relaxed_by_dft": {"cubic_cell_side_angstrom": 14.499, "positions_angstrom": {"As": [[13.104, 2.001, 9.907], [7.605, 2.647, 6.73], [7.82, 7.227, 13.447], [9.663, 3.494, 9.232], [2.736, 8.923, 13.754], [14.274, 10.629, 5.173], [6.26, 12.91, 10.232], [2.22, 3.222, 9.342], [11.471, 0.211, 10.497], [10.095, 10.89, 7.169], [11.834, 11.862, 12.533], [8.178, 8.767, 0.97], [12.625, 2.188, 4.476], [9.469, 11.031, 0.969]], "Ge": [[3.556, 5.53, 3.859], [3.145, 12.856, 4.284], [12.439, 4.362, 1.812], [5.865, 10.904, 2.547], [14.155, 9.439, 12.998], [2.656, 6.03, 11.283], [6.563, 12.109, 5.727], [9.237, 4.058, 12.609], [12.769, 7.689, 3.627], [4.068, 13.899, 12.37], [6.795, 9.725, 8.698], [12.779, 13.131, 9.087], [7.028, 5.041, 3.933], [7.865, 6.377, 10.027], [10.946, 2.022, 0.464], [1.322, 7.232, 5.152], [12.114, 9.674, 6.249], [4.926, 2.99, 1.757], [2.734, 0.165, 1.006], [2.802, 3.055, 13.38], [0.297, 14.331, 6.79], [12.537, 9.696, 9.72]], "Se": [[0.373, 0.245, 9.192], [5.884, 9.371, 0.738], [9.569, 12.138, 13.334], [8.685, 8.967, 7.415], [5.325, 11.323, 7.625], [10.7, 11.28, 9.461], [10.837, 8.782, 4.468], [12.756, 14.13, 12.436], [8.902, 6.399, 4.173], [2.654, 12.862, 13.976], [13.62, 6.306, 5.347], [12.243, 0.04, 0.997], [14.17, 3.308, 3.036], [6.399, 13.562, 12.607], [7.223, 3.358, 2.236], [1.661, 10.104, 11.899], [4.367, 4.465, 14.498], [7.071, 10.717, 10.831], [4.065, 4.633, 9.962], [12.527, 8.095, 8.005], [6.147, 4.378, 6.033], [0.657, 7.829, 14.396], [1.97, 6.97, 2.864], [0.333, 1.926, 5.763], [3.475, 10.98, 2.834], [1.295, 1.887, 0.256], [12.633, 13.277, 6.693], [2.982, 5.856, 6.139], [5.034, 0.71, 1.107], [1.198, 4.542, 12.44], [11.115, 4.117, 11.093], [2.085, 12.749, 6.51], [3.831, 1.688, 11.726], [1.687, 14.311, 3.11], [12.25, 6.708, 1.538], [3.426, 3.171, 3.559], [9.342, 5.674, 8.251], [10.527, 3.158, 2.602], [3.825, 12.794, 10.292], [9.507, 5.717, 14.283], [12.414, 8.437, 11.717], [5.489, 6.598, 3.058], [5.272, 13.831, 4.641], [4.127, 7.331, 12.607], [9.082, 1.812, 13.459], [12.5, 3.625, 14.044], [13.115, 11.087, 14.394], [14.269, 11.35, 9.697], [6.847, 10.043, 4.537], [8.927, 8.004, 11.446], [14.15, 9.554, 3.045], [1.512, 9.338, 6.23], [7.207, 4.462, 11.392]], "Te": [[5.706, 7.373, 8.848], [8.746, 13.54, 6.164], [1.286, 7.37, 9.579], [11.704, 2.658, 7.728], [7.605, 12.708, 1.745], [11.859, 14.289, 3.469], [5.777, 1.338, 8.206], [0.333, 4.995, 8.508], [10.565, 4.857, 5.324], [8.032, 1.164, 4.56], [3.382, 2.168, 7.184]]}}, "run_times": ["melt and quench on a learned NEP in LAMMPS, and an anneal on PET-MAD-S 1.6, 6 runs (100 atoms): 775 to 813 s each on 4 vCPUs (AMD EPYC).", "r²SCAN+rVV10 relaxation in VASP, 6 runs (100 atoms): 692 to 1,954 s each on 16 vCPUs (AMD EPYC, Intel Xeon).", "r²SCAN response to a field in VASP, 3 runs (100 atoms): 1,455 to 2,174 s each on 16 vCPUs (AMD EPYC).", "r²SCAN+rVV10 force constants in VASP, 3 runs (100 atoms): 663 to 771 s each on 16 vCPUs (AMD EPYC).", "r²SCAN+rVV10 elastic constants in VASP, 6 runs (100 atoms): 663 to 1,872 s each on 16 vCPUs (AMD EPYC, Intel Xeon).", "HSE06 levels in VASP, 4 runs (100 atoms): 135 to 560 s each on 16 vCPUs (AMD EPYC, Intel Xeon).", "r²SCAN optical spectrum in VASP, 4 runs (100 atoms): 363 to 1,204 s each on 16 vCPUs (AMD EPYC, Intel Xeon).", "r²SCAN response to a field in VASP, with no result: 5,471 s on 16 vCPUs (AMD EPYC)."]}